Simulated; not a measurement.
{"formula": "K2SrNp2O7", "space_group": "I4/mmm", "property": "relaxed structure and formation energy", "method": {"name": "r²SCAN+U (U = 1 eV on Np)", "program": "dft", "known_error": "On 18 oxides and halides of Np and Pu in our tests, each left out of the fit of its elements' energies, it missed measured formation enthalpies by 0.04 eV per atom on average, but, partly against estimated enthalpies, it put some halides 0.05 to 0.27 too low."}, "notes": ["A learned potential took the relaxation's first steps, and DFT finished it. No distortion of lower symmetry was looked for, except any that an order of spins or orbitals brings, so the crystal may be unstable against one.", "The values with spin–orbit coupling rest on a further run, with no atom moved and the spins started along c. All the others leave it out.", "The hull is built from a list of measured and predicted phases of these elements, in the same method. Most of those were relaxed by a learned potential and then loosely by DFT, which in a few left the potential's cell as it was.", "The energies of the metals with a U, and of O₂, F₂ and Cl₂, each have a shift that is fitted to measured formation enthalpies.", "A label such as O1 counts that element's sites, in the structure's order.", "The formation energy is relative to bcc K, fcc Sr (ferromagnetic in r²SCAN, unlike the real metal; the moments lower that metal by about 8 meV per Sr atom), Np's fitted energy and O₂'s fitted energy.", "Our list of phases has no other structure of this formula, so none was compared.", "The moments on neptunium are the spins alone, without the orbital moment, which opposes the spin and is usually as large or larger. The real moments on neptunium, and their order, may be quite different, or they may vanish.", "Neptunium has no stable isotope, so this crystal is radioactive.", "The formation energy isn't corrected for spin–orbit coupling.", "In our tests on NpO₂ and PuO₂, the gap in r²SCAN+U was 0.9 to 1.4 eV too narrow (against the measured gaps in McCleskey et al., J. Appl. Phys. 113, 013515, 2013).", "With spin–orbit coupling a gap in r²SCAN+U is usually too narrow, so it needn't be nearer the real one than the gap without.", "r²SCAN+U can choose the wrong magnetic order, or give one to a crystal that really has none."], "caution": "Some of these results are doubtful; see the notes after them.", "structure": {"cell": {"a": 4.344, "c": 21.713}, "sites": [["K", "4e", 0, 0, 0.1906], ["Sr", "2a", 0, 0, 0], ["Np", "4e", 0, 0, 0.4025], ["O", "2b", 0, 0, 0.5], ["O", "4e", 0, 0, 0.3122], ["O", "8g", 0, 0.5, 0.0854]], "relaxed_in": "r²SCAN+U (U = 1 eV on Np)", "before_relaxation": {"source": "a calculated one from the Alexandria database", "space_group": "I4/mmm", "cell": {"a": 4.333, "c": 22.142}, "sites": [["K", "4e", 0, 0, 0.1926], ["Sr", "2a", 0, 0, 0], ["Np", "4e", 0, 0, 0.4034], ["O", "2b", 0, 0, 0.5], ["O", "4e", 0, 0, 0.3138], ["O", "8g", 0, 0.5, 0.0857]]}}, "values": {"formation_energy_eV_per_atom": -2.948, "energy_above_hull_meV_per_atom": 48, "band_gap_eV": 1.33, "gap_is_direct": false, "least_direct_gap_eV": 1.6, "density_g_per_cm3": 6.09, "volume_Å3_per_atom": 17.07, "magnetic_order": "antiferromagnetic", "kind_of_order_is_decided_in_this_method": true, "net_moment_μB_per_formula_unit": 0.0, "band_gap_with_spin_orbit_eV": 1.03, "dimensions_of_bonding": 3, "is_polar": false, "nearest_neighbours_Å": {"Np–O": 1.96, "K–O": 2.64, "Sr–O": 2.86}, "neighbours": {"K": "9 O (1 at 2.64, 4 at 3.07 and 4 at 3.15 Å)", "Sr": "12 O (8 at 2.86 and 4 at 3.07 Å) [SrO₁₂ cuboctahedron]", "Np": "6 O (1 at 1.96, 1 at 2.12 and 4 at 2.19 Å) [NpO₆ octahedron, uneven bonds, angles 83 to 97°]", "O1": "2 Np at 2.12 Å (180° apart) and 4 Sr at 3.07 Å", "O2": "1 Np at 1.96 Å and 5 K (1 at 2.64 and 4 at 3.07 Å)", "O3": "2 Np at 2.19 Å (166° apart), 2 Sr at 2.86 Å and 2 K at 3.15 Å"}, "shortest_distances_of_other_pairs_Å": {"K–Np": 3.68, "Sr–Np": 3.73}, "lowest_mixture_of_other_formulas": [{"formula": "K2NpO4", "space_group": "I4/mmm", "share_of_atoms": 0.583, "formation_energy_eV_per_atom": -2.67, "structure_is_from": "the Materials Project"}, {"formula": "Sr2NpO4", "space_group": "Pbam", "share_of_atoms": 0.292, "formation_energy_eV_per_atom": -3.36, "structure_is_from": "OQMD"}, {"formula": "NpO2", "space_group": "Fm-3m", "share_of_atoms": 0.125, "formation_energy_eV_per_atom": -3.662, "structure_is_from": "the Materials Project"}], "energy_above_that_mixture_meV_per_atom": 48}, "notes_on_the_results": {"notes": ["Through its 12 O, Sr shares faces with 4 Sr and 8 Np, and corners with 4 Sr. Through its 6 O, Np shares faces with 4 Sr, and corners with 5 Np (Np–O–Np 166 to 180°). That count leaves out K.", "An order of the f orbitals strains the crystal by up to 0.3% and shifts atoms by up to 0.06 Å, which is averaged out in the structure that is given.", "Occupations of the f shells' natural orbitals, out of 1 for each spin, with U = 1 eV on Np: Np, majority 0.99 × 2, 0.39, 0.22, 0.18, 0.10 × 2 and minority 0.22, 0.16, 0.15, 0.09, 0.08, 0.05, 0.00. These 5f orbitals are found without spin–orbit coupling, which would mix them, so the real states are combinations of them.", "The electrons with a U may settle in several states, and this is the lowest that a search found in this cell. The orbitals with a U have less symmetry than the starting structure, and the atoms were free to follow.", "The band gap is indirect, from Γ to the zone-boundary point k = (0.5, 0.5, 0). The least direct gap lies at the zone-boundary point k = (0, 0, 1). Here k is in the reciprocal axes of the conventional cell."]}, "run_times": {"relaxation_and_ground_state": ["The learned potential PET-OMat, first guess at the structure, which DFT may not use (12 atoms): 8 s on 4 vCPUs (AMD EPYC).", "r²SCAN+U single point, 12 runs (12 atoms): from 27 s (60 k-points, light settings) to 3.9 min (60 k-points, spin-polarised) on 4 vCPUs (Intel Xeon), summing to 20 min.", "r²SCAN+U single point, 11 runs (spin-polarised): from 25 s (12 atoms, 64 k-points) to 93 s (24 atoms, 30 k-points, light settings) on 16 vCPUs, summing to 8.8 min.", "r²SCAN+U search for the lowest filling of the orbitals, 3 runs (12 atoms, spin-polarised, light settings): from 49 s (16 k-points) to 3.5 min (25 k-points) on 4 vCPUs (Intel Xeon), summing to 5.4 min.", "r²SCAN+U relaxation (12 atoms, 64 k-points, spin-polarised, 8 steps): 11 min on 4 vCPUs (Intel Xeon).", "r²SCAN+U relaxation, 4 runs (12 atoms, spin-polarised): from 2.7 min (60 k-points, 6 steps) to 7.9 min (200 k-points, 4 steps) on 16 vCPUs (Intel Xeon), summing to 18 min.", "r²SCAN+U single point with band energies, 2 runs (12 atoms, 200 k-points, spin-polarised): 2.1 min (bands at 46 k-points) and 2.5 min (bands at 196 k-points) on 16 vCPUs (Intel Xeon).", "r²SCAN+U single point with band energies (12 atoms, 40 k-points, bands at 17 k-points, spin-polarised): 2.3 min on 4 vCPUs (Intel Xeon).", "r²SCAN+U+SOC single point with band energies, 2 runs (12 atoms, 40 k-points): 4.2 min (bands at 17 k-points) and 23 min (with a search for the band edges over many further k-points) on 16 vCPUs (Intel Xeon).", "Together these used 18 vCPU-hours."]}}